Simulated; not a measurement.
{"formula": "La3Mg3Pt2Au", "space_group": "P-62m", "property": "electric field gradients and quadrupole couplings", "method": {"name": "r²SCAN", "program": "dft", "known_error": "These runs use's own PAW data, which differ from the ground state's."}, "notes": ["The gradients are for atoms at rest. Vzz is the tensor's principal value of largest size. A coupling is the size of eQVzz/h, for the isotope's tabulated quadrupole moment Q (Stone, IAEA, INDC(NDS)-0833, 2021).", "Spin–orbit coupling is left out, which can move the gradients at and beside Pt and Au. In our tests it moved some heavy elements' by next to nothing, and Bi's in Bi₂Se₃ by over half.", "We haven't compared a gradient at Pt with measurement, so the known error doesn't cover it."], "caution": "Some of these results are doubtful; see the notes after them.", "structure": {"cell": {"a": 7.726, "c": 4.18}, "sites": [["La", "3f", 0.4213, 0, 0], ["Mg", "3g", 0.7611, 0, 0.5], ["Pt", "2d", "1/3", "2/3", 0.5], ["Au", "1a", 0, 0, 0]], "relaxed_in": "r²SCAN", "starting_structure": "a calculated one from the Open Quantum Materials Database"}, "values": {"sites": {"La": {"Vzz_1e21_V_per_m2": -5.04, "asymmetry": 0.21, "isotope": "139La", "quadrupole_coupling_size_MHz": 25.1, "highest_NQR_line_MHz": 5.36}, "Mg": {"Vzz_1e21_V_per_m2": 0.58, "asymmetry": 0.63, "isotope": "25Mg", "quadrupole_coupling_size_MHz": 2.78, "highest_NQR_line_MHz": 0.781}, "Pt": {"Vzz_1e21_V_per_m2": 28.1, "asymmetry": 0.0}, "Au": {"Vzz_1e21_V_per_m2": 5.9, "asymmetry": 0.0, "Vzz_axis": "along c", "isotope": "197Au", "quadrupole_coupling_size_MHz": 78.0, "highest_NQR_line_MHz": 39.0}}}, "ground_state": {"method": "r²SCAN", "program": "dft", "energy_above_hull_meV_per_atom": 0, "magnetic_order": "none"}, "notes_on_the_results": {"notes": ["By Löwdin's projections in the DFT code, Au's d orbitals hold 9.72 electrons, and dxy + dx²−y² − (dxz + dyz)/2 − dz² is −0.03, with z along the axis of Vzz. These counts move charge from anions to cations, so they compare only between sites with like neighbours, and to about 0.03 electron. A positive imbalance makes Vzz more positive, but uneven p orbitals, which aren't counted, often outweigh it.", "The gradient at Pt is what is left of large parts that cancel.", "The gradient at Au is less sure than the known error says. Those of linear gold(I) were 11 to 38% too small, and those of square-planar gold(III) up to 1.9 mm/s off, most of all where the measured one is near zero.", "At La, Mg and Pt, a coarser mesh of k-points may change the gradient by up to a quarter, or by 0.04 × 10²¹ V/m² where it is small."]}, "run_times": {"this_property": ["r²SCAN single point with electric field gradients (9 atoms, 2,420 k-points): 3.8 min on 4 vCPUs (Intel Xeon).", "r²SCAN single point with electric field gradients on a coarser k-mesh as a check (9 atoms, 1,215 k-points): 51 s on 4 vCPUs (Intel Xeon).", "r²SCAN single point (9 atoms, 588 k-points): 42 s on 4 vCPUs (AMD EPYC).", "Together these used 21 vCPU-minutes."]}}